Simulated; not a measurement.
{"material": "amorphous Si₅₁B₂₇Ge₂₂ oxide", "family": "silicate glasses and oxynitrides", "design": {"base": "Si", "second": "B", "second_percent": 27, "third": "Ge", "third_percent": 22, "fourth": null, "fourth_percent": 0, "nitrogen": 0}, "nominal_atomic_percent": {"B": 9.42, "Ge": 7.68, "O": 65.1, "Si": 17.8}, "method": "One cell of this glass, which learned potentials quenched from the melt and DFT then relaxed. One cell's values scatter about the glass's. Springs kept the hot anions from pairing. So fast a quench leaves more disorder than a real glass has, and the composition may really crystallise or unmix. VASP then calculated the cells in r²SCAN+rVV10 at one k-point, without spin. A cell counts as relaxed if no force is over 0.15 eV/Å. A learned potential proposes how the ions follow a strain or a field, and directions in which it slides are pinned. That can leave one cell's modulus a fifth too high. The moduli are Voigt's averages, an upper bound. Neighbours are counted within 1.32 times the cation's usual distance to its three nearest anions, and their means are over the cations. The mean bond length averages each kind of bond's median. The formation energy is from the elements' crystals and molecules, whose runs had their own cutoff and k-meshes, with no correction. The electrons' responses are plain r²SCAN's. The spectrum is of independent electrons on a finer mesh, with the empty bands raised by HSE06's shift. Tauc's line is fitted where α is 30,000 to 100,000 per cm, and no gap is given where it ends well below the cells' lowest transitions. The index is at 633 nm, from ε∞ in a finite field, with that spectrum's dispersion.", "check_against_measurements": {"summary": "Against measurements on dense films and bulk glasses of oxides and oxynitrides, this method's mean error, and its root-mean-square error in a change, were: density 1% low and 5% (45 cases); Young's modulus 18% low and 21% (29 cases); index 1% high and 3% (34 cases); dielectric constant κ 3% low and 37% (76 cases); Tauc gap 13% low and 23% (31 cases, and 1 with no value). Over amorphous materials of all sorts, they were 1% high and 2% for 50 bond lengths, and 1% high and 13% for 53 coordination numbers. No formation energy or thermal conductivity was compared.", "properties": {"density": {"bar": "met", "least_change_taken_as_resolved": "12%"}, "Young's modulus": {"bar": "missed, with an error in a change of 21% (23% among films), against a bar of 11% and 64% for predicting no change", "least_change_taken_as_resolved": "26%"}, "refractive index": {"bar": "missed, with an error in a change of 4.1% among films, against a bar of 3.5% and 19% for predicting no change", "least_change_taken_as_resolved": "7%"}, "dielectric constant κ": {"bar": "missed, with an error in a change of 37% (45% among films), against a bar of 15% and 90% for predicting no change", "least_change_taken_as_resolved": "57%"}, "Tauc gap": {"bar": "missed, with an error in a change of 23%, against a bar of 9% and 39% for predicting no change", "least_change_taken_as_resolved": "26%"}, "mean bond length": {"bar": "missed, with an error in a change of 2.7% among films, against a bar of 2% and 22% for predicting no change", "least_change_taken_as_resolved": "4%"}, "mean coordination number": {"bar": "missed, with an error in a change of 13% (15% among films), against a bar of 10% and 69% for predicting no change", "least_change_taken_as_resolved": "17%"}}}, "atoms_in_the_cell": {"B": 10, "Ge": 8, "O": 67, "Si": 18}, "density_g_per_cm3": 2.616, "youngs_modulus_gpa": 61.012, "mean_coordination": 3.694, "mean_bond_length_angstrom": 1.594, "formation_energy_ev_per_atom": -2.558, "static_dielectric_constant": 4.355, "refractive_index": 1.525, "tauc_gap_ev": 6.511, "bulk_modulus_gpa": 37.78, "shear_modulus_gpa": 24.784, "electronic_dielectric_constant": 2.296, "hse06_gap_between_levels_at_gamma_ev": 6.372, "failures": [], "structure_from_the_learned_potential": {"cubic_cell_side_angstrom": 11.303, "positions_angstrom": {"B": [[1.21, 2.805, 8.002], [3.225, 7.673, 7.231], [9.726, 6.535, 10.33], [7.424, 4.677, 8.744], [4.265, 5.227, 6.949], [10.057, 10.997, 7.424], [9.641, 10.442, 9.722], [3.442, 3.71, 8.697], [3.434, 3.609, 11.131], [6.242, 1.602, 5.213]], "Ge": [[6.424, 9.698, 7.448], [9.325, 1.151, 1.257], [8.632, 5.334, 6.323], [8.321, 8.242, 5.585], [4.948, 3.809, 4.359], [4.1, 11.144, 6.007], [0.429, 4.252, 5.703], [5.838, 0.038, 10.125]], "O": [[7.408, 8.095, 4.111], [9.471, 10.903, 3.955], [3.67, 2.8, 3.665], [7.814, 0.999, 2.135], [2.757, 0.694, 2.332], [6.851, 3.481, 0.944], [5.393, 4.686, 2.938], [5.54, 5.692, 0.58], [3.287, 0.006, 7.538], [0.109, 11.096, 7.553], [3.354, 7.226, 1.131], [5.259, 1.294, 2.16], [2.432, 7.832, 6.131], [7.954, 5.16, 4.717], [5.162, 9.789, 6.219], [10.022, 5.764, 9.43], [2.942, 10.932, 4.761], [1.807, 5.323, 5.513], [1.024, 1.811, 8.931], [9.843, 6.433, 3.342], [6.312, 10.79, 0.426], [8.735, 1.9, 11.101], [6.758, 5.838, 8.974], [6.126, 1.744, 10.357], [9.416, 7.361, 11.291], [9.444, 0.376, 6.459], [9.433, 2.152, 4.583], [3.682, 3.081, 9.897], [0.851, 7.364, 4.105], [8.151, 6.956, 6.738], [10.017, 8.332, 5.219], [6.329, 10.327, 2.995], [4.553, 4.946, 5.635], [7.902, 4.305, 7.503], [7.609, 3.788, 9.743], [10.692, 11.263, 10.075], [4.325, 10.513, 9.87], [1.808, 10.569, 9.499], [5.337, 8.001, 2.545], [0.762, 10.75, 3.342], [10.512, 8.805, 2.675], [4.431, 4.273, 7.948], [9.281, 4.009, 2.755], [2.186, 3.745, 8.161], [3.928, 6.493, 7.376], [9.352, 10.303, 8.395], [8.852, 9.815, 10.643], [0.468, 2.914, 6.853], [5.018, 1.297, 5.759], [0.263, 3.561, 4.102], [10.591, 1.991, 2.146], [6.662, 10.996, 8.605], [3.487, 2.833, 0.951], [6.38, 2.87, 4.743], [7.27, 0.72, 5.137], [6.968, 7.951, 10.556], [3.234, 8.677, 8.183], [3.137, 4.955, 11.202], [2.978, 9.333, 2.679], [6.011, 8.204, 8.188], [10.127, 10.916, 1.377], [7.816, 9.643, 6.429], [4.557, 6.997, 10.034], [3.313, 6.905, 3.801], [7.59, 5.779, 2.127], [7.806, 8.701, 1.596], [10.365, 5.24, 6.149]], "Si": [[3.724, 7.891, 2.566], [0.618, 0.243, 9.026], [3.777, 1.942, 2.27], [8.224, 8.513, 0.063], [10.25, 2.922, 3.421], [8.889, 0.697, 5.002], [10.631, 7.721, 3.846], [10.568, 10.401, 2.849], [6.727, 8.761, 2.811], [6.42, 0.213, 1.899], [6.061, 7.208, 9.443], [2.12, 6.809, 4.901], [2.374, 10.727, 3.263], [6.349, 4.851, 1.661], [4.106, 6.241, 0.093], [7.321, 2.722, 10.885], [3.187, 10.203, 8.742], [8.648, 5.385, 3.271]]}}, "structure_relaxed_by_dft": {"cubic_cell_side_angstrom": 11.29, "positions_angstrom": {"B": [[1.201, 2.791, 7.986], [3.23, 7.669, 7.226], [9.686, 6.508, 10.287], [7.407, 4.678, 8.73], [4.276, 5.228, 6.948], [10.059, 10.955, 7.411], [9.618, 10.425, 9.711], [3.438, 3.693, 8.683], [3.429, 3.595, 11.12], [6.244, 1.613, 5.218]], "Ge": [[6.426, 9.702, 7.432], [9.322, 1.151, 1.25], [8.623, 5.323, 6.316], [8.319, 8.231, 5.579], [4.944, 3.814, 4.355], [4.093, 11.149, 6.008], [0.436, 4.24, 5.692], [5.839, 0.045, 10.121]], "O": [[7.404, 8.071, 4.106], [9.448, 10.878, 3.944], [3.658, 2.805, 3.675], [7.816, 1.008, 2.141], [2.754, 0.693, 2.33], [6.842, 3.476, 0.953], [5.377, 4.688, 2.927], [5.527, 5.684, 0.567], [3.286, 0.02, 7.547], [0.127, 11.045, 7.553], [3.344, 7.22, 1.129], [5.26, 1.303, 2.192], [2.44, 7.82, 6.12], [7.929, 5.155, 4.713], [5.153, 9.788, 6.209], [9.928, 5.73, 9.376], [2.928, 10.937, 4.768], [1.821, 5.308, 5.514], [1.015, 1.804, 8.92], [9.827, 6.42, 3.354], [6.31, 10.791, 0.439], [8.722, 1.902, 11.084], [6.725, 5.837, 8.937], [6.113, 1.755, 10.344], [9.407, 7.347, 11.246], [9.457, 0.364, 6.449], [9.441, 2.144, 4.578], [3.664, 3.06, 9.884], [0.855, 7.333, 4.1], [8.159, 6.951, 6.74], [10.018, 8.331, 5.216], [6.331, 10.317, 3.004], [4.565, 4.953, 5.632], [7.89, 4.289, 7.491], [7.59, 3.808, 9.745], [10.662, 11.261, 10.061], [4.333, 10.493, 9.864], [1.809, 10.556, 9.514], [5.334, 7.994, 2.535], [0.754, 10.733, 3.342], [10.503, 8.783, 2.668], [4.429, 4.269, 7.945], [9.266, 4.0, 2.757], [2.184, 3.73, 8.132], [3.941, 6.495, 7.375], [9.345, 10.258, 8.382], [8.819, 9.813, 10.636], [0.451, 2.9, 6.84], [5.015, 1.316, 5.77], [0.279, 3.561, 4.085], [10.591, 1.99, 2.135], [6.66, 10.998, 8.596], [3.494, 2.83, 0.958], [6.38, 2.878, 4.731], [7.269, 0.727, 5.144], [6.952, 7.935, 10.545], [3.23, 8.677, 8.173], [3.134, 4.945, 11.176], [2.977, 9.324, 2.692], [6.006, 8.208, 8.168], [10.116, 10.897, 1.37], [7.814, 9.645, 6.405], [4.539, 7.004, 10.018], [3.318, 6.891, 3.793], [7.58, 5.78, 2.118], [7.801, 8.685, 1.594], [10.36, 5.236, 6.13]], "Si": [[3.722, 7.883, 2.562], [0.619, 0.236, 9.026], [3.773, 1.944, 2.279], [8.211, 8.498, 0.06], [10.248, 2.918, 3.412], [8.886, 0.69, 4.999], [10.626, 7.705, 3.846], [10.55, 10.38, 2.844], [6.724, 8.751, 2.812], [6.419, 0.224, 1.915], [6.043, 7.207, 9.421], [2.129, 6.791, 4.895], [2.366, 10.719, 3.268], [6.338, 4.85, 1.654], [4.092, 6.237, 0.085], [7.309, 2.73, 10.873], [3.184, 10.195, 8.745], [8.63, 5.377, 3.268]]}}, "run_times": ["melt and quench on the learned potential PET-MAD-S 1.6 (with VASP's single points, to correct its pressure), 6 runs (98 to 103 atoms): 5,834 to 8,604 s each on 4 vCPUs (AMD EPYC).", "r²SCAN+rVV10 relaxation in VASP, 6 runs (98 to 103 atoms): 591 to 3,650 s each on 16 vCPUs (AMD EPYC, Intel Xeon).", "r²SCAN response to a field in VASP, 4 runs (98 to 103 atoms): 833 to 1,812 s each on 16 vCPUs (AMD EPYC, Intel Xeon).", "r²SCAN response to a field in VASP (again, by damped steps, as the Born charges had missed their sum rule), 4 runs (98 to 103 atoms): 1,583 to 3,545 s each on 16 vCPUs (AMD EPYC, Intel Xeon).", "r²SCAN+rVV10 force constants in VASP, 4 runs (98 to 103 atoms): 649 to 1,206 s each on 16 vCPUs (AMD EPYC, Intel Xeon).", "r²SCAN+rVV10 elastic constants in VASP, 6 runs (98 to 103 atoms): 1,081 to 2,556 s each on 16 vCPUs (AMD EPYC).", "HSE06 levels in VASP, 4 runs (98 to 103 atoms): 126 to 302 s each on 16 vCPUs (AMD EPYC, Intel Xeon).", "r²SCAN optical spectrum in VASP, 4 runs (98 to 103 atoms): 419 to 775 s each on 16 vCPUs (AMD EPYC, Intel Xeon)."]}